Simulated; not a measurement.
{"formula": "LaZn3", "space_group": "Cmcm", "property": "relaxed structure and formation energy", "method": {"name": "r²SCAN", "program": "dft", "known_error": "On alloys and other crystals with few anions or none in our tests, it missed measured formation enthalpies by 0.05 eV per atom and volumes by 1.5% on average. Its competing phases and elements may have used any of our builds. Put on one zero, their energies agreed within 0.13 meV per atom in nine of ten, but about one magnetic run in fifty ended in another state."}, "notes": ["A learned potential took the relaxation's first steps, and DFT finished it. No distortion of lower symmetry was looked for, except any that an order of spins or orbitals brings, so the crystal may be unstable against one.", "The hull is built from a list of measured and predicted phases of these elements, in the same method. Most of those were relaxed by a learned potential and then loosely by DFT, which in a few left the potential's cell as it was.", "The states at the Fermi level are averaged over about 0.1 eV.", "A label such as Zn1 counts that element's sites, in the structure's order.", "The formation energy is relative to double hcp La and hcp Zn."], "caution": "Some of these results are doubtful; see the notes after them.", "values": {"formation_energy_eV_per_atom": -0.362, "energy_above_hull_meV_per_atom": 21, "cohesive_energy_eV_per_atom": 2.45, "band_gap_eV": 0.0, "states_at_fermi_level_per_eV_per_atom": 0.82, "unenhanced_sommerfeld_coefficient_mJ_per_K2_per_mol_of_atoms": 1.93, "density_g_per_cm3": 6.93, "volume_Å3_per_atom": 20.08, "magnetic_order": "none", "dimensions_of_bonding": 3, "is_polar": false, "nearest_neighbours_Å": {"Zn–Zn": 2.49, "La–Zn": 3.1}, "neighbours": {"La": "15 Zn at 3.10 to 3.50 Å and 2 La at 3.92 Å", "Zn1": "6 Zn at 2.78 Å and 5 La (2 at 3.10, 1 at 3.18 and 2 at 3.47 Å)", "Zn2": "5 Zn (1 at 2.49, 1 at 2.62 and 3 at 2.78 Å) and 5 La (2 at 3.11, 1 at 3.19 and 2 at 3.50 Å)"}, "lowest_mixture_of_other_formulas": [{"formula": "LaZn4", "space_group": "Cmcm", "share_of_atoms": 0.625, "formation_energy_eV_per_atom": -0.372, "structure_is_from": "the Materials Project"}, {"formula": "LaZn2", "space_group": "Imma", "share_of_atoms": 0.375, "formation_energy_eV_per_atom": -0.4, "structure_is_from": "the Materials Project"}], "energy_above_that_mixture_meV_per_atom": 21}, "structure": {"cell": {"a": 4.643, "b": 10.471, "c": 6.609}, "sites": [["La", "4c", 0, 0.1008, 0.25], ["Zn", "4c", 0, 0.7972, 0.25], ["Zn", "8f", 0, 0.3812, 0.0614]], "relaxed_in": "r²SCAN", "before_relaxation": {"source": "a calculated one from the Alexandria database", "space_group": "Cmcm", "cell": {"a": 4.69, "b": 10.552, "c": 6.636}, "sites": [["La", "4c", 0, 0.1, 0.25], ["Zn", "4c", 0, 0.7963, 0.25], ["Zn", "8f", 0, 0.3809, 0.0594]]}}, "notes_on_the_results": {"notes": ["Learned potentials relaxed some other structures of this formula and put them higher, and DFT didn't calculate them, so one may still be lower. The nearest are in space groups P6_3/mmc and Fm-3m, and are estimated to lie about 45 and 90 meV per atom higher.", "The relaxed crystal is itself among the listed phases, one built by analogy with a form of PrZn₃.", "No lower state came from starting with parallel or opposed spins."]}, "run_times": {"relaxation_and_ground_state": ["The learned potential PET-MAD, first guess at the structure, which DFT may not use (8 atoms): 14 s on 4 vCPUs (AMD EPYC).", "r²SCAN single point, 7 runs (8 atoms): from 8 s (240 k-points, light settings) to 23 s (240 k-points, spin-polarised, light settings) on 4 vCPUs (AMD EPYC), summing to 1.9 min.", "r²SCAN single point, 4 runs (16 atoms, 120 k-points, spin-polarised, light settings): 12 to 14 s each on 16 vCPUs (AMD EPYC), summing to 51 s.", "r²SCAN relaxation, 2 runs (8 atoms): 10 s (240 k-points, 5 steps) and 14 s (576 k-points, 4 steps) on 16 vCPUs (AMD EPYC).", "r²SCAN single point with band energies (8 atoms, 300 k-points, bands at 262 k-points): 10 s on 16 vCPUs (AMD EPYC).", "Together these used 31 vCPU-minutes."]}}